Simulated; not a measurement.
{"formula": "C13H6CrO5", "space_group": "P-1", "property": "orbital make-up of the electronic states", "method": {"name": "r²SCAN+rVV10, with Löwdin's projections of the states", "program": "our DFT code", "known_error": "In our tests on 61 crystals, our DFT code and VASP agreed within 0.05 eV on a centre and 1 point on a share nine times in ten, but another choice of orbitals often changes a share by 10 to 60% of itself, and typically moves a centre by 0.1 eV, or by 0.3 for an early metal's d and 0.7 for a metal's p."}, "notes": ["Our DFT code projects the states on free atoms' orbitals, made orthogonal by Löwdin's method, and our own script averages over energy, so counts and shares are approximate.", "A shell's centre is the mean energy of the middle 80% of its filled states, over all its element's atoms, and its marks are the means around their 10% and 90% points. Its count includes its share of the bonds, so a formally empty shell has one too.", "Energies are from the valence-band top, and states are counted down to −12 eV. A shell may have gaps between its marks, so its centre is a mean and needn't be a level. Weight in a distant band can pull a mark far out, and the centre too.", "The shares of the highest filled and the lowest empty state are means over any states that are degenerate with them. Those within 0.3 eV can differ, since a flatter band nearby can outweigh that state.", "The rest of the states lies in shells that aren't named, such as most elements' outer s, or in no orbital, as between the atoms. Most metals' empty p shells aren't projected on, so their neighbours' counts and shares take in part of that weight."], "caution": "Some of these results are doubtful; see the notes after them.", "structure": {"cell": {"a": 6.978, "b": 7.518, "c": 10.754, "alpha": 86.71, "beta": 71.78, "gamma": 86.73}, "sites": [["Cr", "2i", 0.0687, 0.3875, 0.2324], ["H", "2i", 0.0574, 0.8838, 0.9208], ["H", "2i", 0.0694, 0.7005, 0.4794], ["H", "2i", 0.337, 0.6862, 0.7928], ["H", "2i", 0.3476, 0.5961, 0.5708], ["H", "2i", 0.4594, 0.0634, 0.6309], ["H", "2i", 0.4537, 0.16, 0.8486], ["C", "2i", 0.0474, 0.3892, 0.7836], ["C", "2i", 0.0631, 0.8466, 0.824], ["C", "2i", 0.073, 0.7429, 0.573], ["C", "2i", 0.0913, 0.1487, 0.352], ["C", "2i", 0.0954, 0.0947, 0.227], ["C", "2i", 0.222, 0.7374, 0.7508], ["C", "2i", 0.227, 0.6851, 0.6249], ["C", "2i", 0.233, 0.419, 0.0632], ["C", "2i", 0.2631, 0.1002, 0.403], ["C", "2i", 0.2611, 0.483, 0.2878], ["C", "2i", 0.2671, 0.9812, 0.1492], ["C", "2i", 0.423, 0.9795, 0.3262], ["C", "2i", 0.4258, 0.9269, 0.2083], ["O", "2i", 0.1223, 0.2516, 0.7954], ["O", "2i", 0.2688, 0.1603, 0.5053], ["O", "2i", 0.2729, 0.9298, 0.0419], ["O", "2i", 0.3356, 0.4397, 0.9566], ["O", "2i", 0.383, 0.5372, 0.3264]], "relaxed_in": "r²SCAN+rVV10", "starting_structure": "a measured one from the Crystallography Open Database"}, "values": {"filled_shells": {"Cr 3d": {"electrons_per_atom": 5.2, "centre_eV": -1.31, "lower_mark_eV": -5.8, "upper_mark_eV": 0.0}, "H 1s": {"electrons_per_atom": 0.7, "centre_eV": -6.36, "lower_mark_eV": -10.4, "upper_mark_eV": -3.9}, "C 2p": {"electrons_per_atom": 2.5, "centre_eV": -5.6, "lower_mark_eV": -9.7, "upper_mark_eV": -2.1}, "O 2p": {"electrons_per_atom": 4.5, "centre_eV": -5.05, "lower_mark_eV": -8.2, "upper_mark_eV": -1.0}}, "shares_within_0.3_eV_of_the_valence_band_top_percent": {"Cr 3d": 57, "C 2p": 22, "O 2p": 19, "the rest": 2}, "shares_within_0.3_eV_of_the_conduction_band_bottom_percent": {"C 2p": 57, "O 2p": 33, "Cr 3d": 8, "the rest": 2}, "shares_of_the_highest_filled_state_percent": {"Cr 3d": 62, "O 2p": 19, "C 2p": 17, "the rest": 2}, "shares_of_the_lowest_empty_state_percent": {"C 2p": 57, "O 2p": 33, "Cr 3d": 8, "the rest": 2}}, "ground_state": {"method": "r²SCAN+rVV10", "program": "our DFT code", "energy_above_hull_meV_per_atom": 391, "magnetic_order": "none"}, "notes_on_the_results": {"notes": ["What a shell has below the lowest energy that is counted, as in the 2s bands of N, O and F, is left out, so its count can be short. That limit may run through a band here, so the marks and centres of H 1s may depend on it.", "The remaining notes are on the crystal's structure and ground state.", "Its volume ends 7% smaller than in the measured structure from which it began. The calculation leaves out thermal and zero-point expansion.", "In our tests on crystals of molecules, so narrow a gap in r²SCAN+rVV10 was typically 25 to 40% narrower than HSE06's."]}, "run_times": {"this_property": ["Our DFT code, r²SCAN+rVV10 single point with density of states (50 atoms, 48 k-points, 432-point k-mesh for the density of states): 3.0 min on 16 vCPUs (AMD EPYC)."]}}